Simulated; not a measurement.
{"formula": "Al10Si2O19", "space_group": "Cmc2_1", "property": "elastic stiffness", "method": {"name": "r²SCAN, from the stresses under strains of about 1% with the atoms relaxed, at 0 K", "program": "dft", "known_error": "In our tests of r²SCAN on semiconductors and insulators without moments, the bulk modulus was typically 6% from the measured one (167 crystals), and the shear modulus 4%, mostly too high (57)."}, "notes": ["The constants are the independent ones, in Voigt's notation, with x along a and y in the plane of a and b.", "The first three moduli are a polycrystal's, as Hill's means of Reuss's and Voigt's bounds, and they give the sound speeds and the Debye temperature. The hydrostatic bulk modulus is a single crystal's, in the limit of zero pressure. The minimum conductivity is Cahill's estimate of what vibrations alone would carry in the same solid fully disordered, at high temperature, and isn't the crystal's.", "An elastically stable crystal can still have unstable vibrations.", "The remaining notes are on the crystal's structure and ground state.", "The gap in r²SCAN is typically 20 to 30% too narrow, by our tests."], "structure": {"cell": {"a": 5.865, "b": 29.972, "c": 7.607}, "sites": [["Al", "4a", 0, 0.0248, 0.0012], ["Al", "4a", 0, 0.1016, 0.3426], ["Al", "4a", 0, 0.2816, 0], ["Al", "4a", 0, 0.3553, 0.3689], ["Al", "4a", 0, 0.3976, 0.849], ["Al", "4a", 0, 0.4697, 0.5187], ["Al", "8b", 0.2427, 0.4408, 0.1726], ["Al", "8b", 0.2455, 0.1896, 0.1862], ["Si", "4a", 0, 0.1195, 0.9625], ["Si", "4a", 0, 0.258, 0.3623], ["O", "4a", 0, 0.0256, 0.607], ["O", "4a", 0, 0.08, 0.1179], ["O", "4a", 0, 0.0989, 0.7688], ["O", "4a", 0, 0.1576, 0.276], ["O", "4a", 0, 0.229, 0.1229], ["O", "4a", 0, 0.2841, 0.5594], ["O", "4a", 0, 0.3044, 0.2302], ["O", "4a", 0, 0.3353, 0.8201], ["O", "4a", 0, 0.4021, 0.2447], ["O", "4a", 0, 0.4221, 0.6476], ["O", "4a", 0, 0.476, 0.1003], ["O", "8b", 0.2318, 0.151, 0.9864], ["O", "8b", 0.2437, 0.2302, 0.3797], ["O", "8b", 0.2453, 0.0912, 0.4591], ["O", "8b", 0.2473, 0.4682, 0.3903]], "relaxed_in": "r²SCAN", "starting_structure": "a calculated one from the Materials Project"}, "values": {"bulk_modulus_GPa": 167, "shear_modulus_GPa": 85.0, "young_modulus_GPa": 218, "poisson_ratio": 0.28, "elastically_stable": true, "elastic_constants_GPa": {"C11": 352, "C12": 116, "C13": 145, "C22": 251, "C23": 84.9, "C33": 249, "C44": 74.3, "C55": 104, "C66": 84.5}, "density_g_per_cm3": 3.13, "hydrostatic_bulk_modulus_GPa": 162, "bulk_modulus_bounds_GPa": [162, 171], "shear_modulus_bounds_GPa": [83.9, 86.2], "universal_anisotropy_index": 0.2, "bulk_over_shear_modulus": 1.96, "young_moduli_along_x_y_z_GPa": [247, 205, 182], "linear_compressibilities_along_x_y_z_per_TPa": [0.89, 2.71, 2.58], "longitudinal_sound_speed_km_per_s": 9.46, "transverse_sound_speed_km_per_s": 5.21, "mean_sound_speed_km_per_s": 5.81, "debye_temperature_K": 783, "minimum_lattice_thermal_conductivity_W_per_m_K": 2.3}, "measured": ["Measured on Al5SiO9.5 (alloy, mullite, Pbam): bulk modulus 171 GPa (single crystal, 298 K, derived from single-crystal elastic constants, Brillouin spectroscopy).", "Measured on Al5SiO9.5 (alloy, mullite, Pbam): bulk modulus 169.4 GPa (single crystal, 298 K, derived from single-crystal elastic constants, Brillouin spectroscopy).", "Measured on Al5SiO9.5 (alloy, mullite, Pbam): density 3.11 g/cm³ (single crystal, 298 K).", "Measured on Al5SiO9.5 (alloy, mullite, Pbam): density 3.1 g/cm³ (single crystal, 298 K)."], "ground_state": {"method": "r²SCAN", "program": "dft", "energy_above_hull_meV_per_atom": 81, "magnetic_order": "none"}, "notes_on_the_results": {"notes": ["The remaining notes are on the crystal's structure and ground state.", "Another structure of this formula, one from the Materials Project in space group Pm, lies 7 meV per atom below the crystal."]}, "run_times": {"this_property": ["r²SCAN relaxation in a fixed cell for the elastic constants, 7 runs (62 atoms, 36 k-points): from 22 s (2 steps) to 90 s (6 steps) on 16 vCPUs, summing to 6.8 min."]}}